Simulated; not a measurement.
{"formula": "Mn3Am2Sb4S12", "space_group": "C2/m", "property": "Bader charges", "method": {"name": "r²SCAN, with Bader's analysis of the density", "program": "our DFT code", "known_error": "In our tests on over 100 crystals, our DFT code's and VASP's mean charges of an element differed by 0.01 e in the median, and by about 0.3 e at most, in perchlorates, where our DFT code's match a calculation with all the electrons."}, "notes": ["Sites are numbered by element in the order of the structure's list, and are given only where an element's atoms differ by 0.05 e or more.", "A Bader charge is not an oxidation state: in a salt it's usually smaller, and in an alloy it also counts how the atoms share the space.", "Our own script averages the atoms' charges, and gives any maximum of the density on a bond between two like atoms of a non-metal or metalloid to those atoms.", "Electrons between the atoms, as in an electride, count as an atom's unless the density has a maximum there.", "The values leave out spin–orbit coupling.", "The remaining notes are on the crystal's structure and ground state.", "Nearly all the compounds of Am from which the hull is built are copies of like elements' compounds, so a missing competing phase is likelier than usual.", "A partly filled 5f shell has several states in r²SCAN, and a calculation can end in one that is up to 0.1 eV per atom above the lowest, with another gap and another ranking of the magnetic orders. In our tests against measurement, r²SCAN bound trivalent americium too weakly, by about 0.8 eV for each Am atom, and tetravalent by 0.4. So it can make americium divalent where it really isn't.", "The ground state's moments on americium are the spins alone, without the orbital moments that spin–orbit coupling brings. In trivalent americium, the usual kind, the orbital moment cancels the spin, so americium may really have no moment.", "Without a U, r²SCAN can turn an insulating sulfide or selenide with moments into a metal, as r²SCAN did GaV₄S₈ in our tests, though most such metals had no gap in HSE06 either.", "r²SCAN can give a metal moments that are too large, or that the real one lacks, and can choose the wrong order."], "caution": "The crystal's structure or ground state is in some doubt; see the notes after the results.", "structure": {"cell": {"a": 20.11, "b": 3.849, "c": 14.922, "beta": 126.72}, "sites": [["Mn", "2a", 0, 0, 0], ["Mn", "4i", 0.1993, 0, 0.3805], ["Am", "4i", 0.2422, 0, 0.135], ["Sb", "4i", 0.1089, 0, 0.55], ["Sb", "4i", 0.4598, 0, 0.1814], ["S", "4i", 0.0585, 0, 0.1955], ["S", "4i", 0.1652, 0, 0.8947], ["S", "4i", 0.2584, 0, 0.7063], ["S", "4i", 0.3412, 0, 0.5487], ["S", "4i", 0.4014, 0, 0.9787], ["S", "4i", 0.4093, 0, 0.3509]], "relaxed_in": "r²SCAN", "starting_structure": "a guess, made by putting other elements into another crystal's structure, with its cell estimated from like compounds, by learned potentials and a fit to DFT's volumes"}, "values": {"mean_charges_e": {"Mn": 1.3, "Am": 1.67, "Sb": 1.29, "S": -1.03}, "charges_of_unlike_sites_e": {"Sb1": 1.26, "Sb2": 1.31, "S1": -0.97, "S2": -1.09, "S3": -1.05, "S4": -1.1, "S5": -1.05, "S6": -0.94}, "mean_basin_volumes_Å3": {"Mn": 11.3, "Am": 20.4, "Sb": 21.9, "S": 25.0}}, "ground_state": {"method": "r²SCAN", "program": "our DFT code", "energy_above_hull_meV_per_atom": 17, "magnetic_order": "antiferromagnetic", "kind_of_order_is_decided_in_this_method": false}, "notes_on_the_results": {"notes": ["The remaining notes are on the crystal's structure and ground state.", "One compound that might be among its lowest competing phases, Am₆Sb₆S₁₇ (structure by analogy, space group P2_12_12_1, with 116 atoms in its primitive cell), went uncalculated, so the energy above the hull may be too low.", "The magnetic order is undecided, since the lowest states are too close to rank with confidence.", "The ground state's Fermi level lies about 0.3 eV below a gap of about 0.9 eV, with 4 holes between them for every 42 atoms. r²SCAN puts the filled 5f levels of americium too high and the empty ones too low, which can close a gap.", "Spin–orbit coupling takes the ground state's density of states at the Fermi level from 0.43 to 0.52 per eV per atom."]}, "run_times": {"this_property": ["Our DFT code, r²SCAN single point with Bader charges (42 atoms, 160 k-points, spin-polarised): 21 min on 16 vCPUs (Intel Xeon)."]}}